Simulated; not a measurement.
{"material": "amorphous Sr₀.₇Hf₀.₃O₁.₃ on monolayer MoS₂", "family": "amorphous insulators on monolayer channels", "design": {"channel": "MoS2", "host": "Sr", "guest": "Hf", "share": 0.3, "nitrogen": 0}, "what": "one periodic stack of amorphous Sr₀.₇Hf₀.₃O₁.₃ and monolayer MoS₂, with two interfaces", "formula": "Hf14Mo12Sr33H8O65S24", "method": "A stack is periodic, with one perfect trigonal prismatic sheet of 12 formula units between the two faces of a film of the insulator. The film was melted and quenched alone by the learned potential PET-MAD, with every mass set to 25 u, and four hydrogens on each face, which extra anions balance (two H₂O in an oxide). Restraints kept it within 21 Å, the anions apart, and each hydrogen on an anion near its face. That potential, with D3's dispersion, laid the sheet on the film and set the stack's height. Then r²SCAN+rVV10 relaxed its atoms for up to about eight steps at Γ, and r²SCAN at one other k-point lined up the sheet and the film's middle by the potentials at their atoms. The insulator's edges are medians over 6 cells of the glass alone, which PET-MAD quenched and r²SCAN relaxed. They are from PBE0 with 1/ε∞ of exact exchange, in one snapshot of PET-MAD's zero-point and 300 K vibrations. The sheet is cut from the 2H crystal, as r²SCAN+rVV10 relaxes that. Its edges are the free sheet's in HSE06, each moved as spin–orbit coupling moves r²SCAN's. The code is our DFT code, but for the crystal, the spin–orbit shifts and the glass's ε∞, which are VASP's.", "check_against_measurements": {"summary": "This method failed its check, against 20 barriers for holes by photoemission on MoS₂ and WS₂ of one or more layers. A change of insulator was 1.31 eV off (root mean square), where 0.5 was allowed and predicting no change gives 1.28. The values were 1.0 eV off, and the worst, one each of TiO₂ and ZnO, 2.5 eV. Three changes of channel on silica were 0.95 eV off, against 0.57. Six conduction edges by internal photoemission were from 0.4 eV too low to 1.4 eV too high. These figures are from before hydrogen was tethered to the anions in the melt. The channel's gap, which the barrier for electrons subtracts, is unchecked, as are the density, the permittivity and the bonds.", "properties": {}}, "caveats": ["The barriers rest on the dipoles of the film's faces, which the potential and the assumed amount of hydrogen set, and the standard errors leave that out. The potential feels no long-range field, and nothing keeps a film unpolarised. So a stack's barriers are for the film's middle, between faces whose own can differ by 2 eV. An insulator that is grown on a sheet may meet it quite differently, and its screening of the sheet's gap isn't included.", "A stack has a gap if r²SCAN gives it over 0.3 eV at its one k-point. The others are averaged in, and the mean is unsound if they are the majority.", "By our own rule, a cell is partly crystallised if its cations' strongest Bragg peak is over half a perfect crystal's. Glassy ones have 0.15 to 0.4 of it, and some lie between.", "The hybrid's gaps of these glasses can miss those of real films by about 2 eV either way. Silica's is 9.9 eV against a measured 8.9 (Afanas'ev and Stesmans, 2000).", "The quick quench leaves defects in some films, such as molecules of water, or silicon with under four anions."], "this_stack": {"electron_barrier_ev": null, "hole_barrier_ev": null, "r2scan_gap_at_one_k_point_ev": 0.067}, "mean_of_all_stacks": {"electron_barrier_ev": null, "hole_barrier_ev": null, "percent_with_a_gap": 25.0}, "partly_crystallised": false, "strongest_bragg_peak_of_the_cations": 0.24, "closest_pair_across_without_hydrogen": {"atoms": "S–O", "angstrom": 2.77}, "hydrogens_on_no_anion": 0, "quench_ps": 15.3, "structure_from_learned_potential": {"lattice_angstrom": [[11.0, 0.0, 0.0], [-5.5, 9.526, 0.0], [0.0, 0.0, 26.006]], "sites_fractional": [["Mo", 0.1671, 0.672, 0.0588], ["S", 0.8341, 0.3366, 0.9983], ["S", 0.8326, 0.3383, 0.1177], ["Mo", 0.3346, 0.0047, 0.058], ["S", 0.0016, 0.6724, 0.9982], ["S", 0.9994, 0.672, 0.1178], ["Mo", 0.1693, 0.1722, 0.0574], ["S", 0.8358, 0.8397, 0.9972], ["S", 0.8361, 0.8393, 0.116], ["Mo", 0.3347, 0.5049, 0.0585], ["S", 0.0023, 0.1737, 0.998], ["S", 0.0026, 0.1717, 0.1168], ["Mo", 0.5015, 0.8383, 0.0586], ["S", 0.1652, 0.5048, 0.9997], ["S", 0.1677, 0.5056, 0.1186], ["Mo", 0.4989, 0.3356, 0.0566], ["S", 0.1688, 0.0053, 0.998], ["S", 0.1679, 0.0054, 0.1173], ["Mo", 0.6682, 0.6739, 0.0568], ["S", 0.3333, 0.3382, 0.9978], ["S", 0.3354, 0.3377, 0.1175], ["Mo", 0.8342, 0.0053, 0.0572], ["S", 0.5013, 0.6729, 0.9988], ["S", 0.5026, 0.6718, 0.1181], ["Mo", 0.6665, 0.1701, 0.0579], ["S", 0.3343, 0.8374, 0.9985], ["S", 0.3344, 0.8391, 0.1183], ["Mo", 0.8351, 0.5049, 0.0573], ["S", 0.5003, 0.1689, 0.9976], ["S", 0.5011, 0.1723, 0.1173], ["Mo", 0.002, 0.8389, 0.0574], ["S", 0.6674, 0.5048, 0.9972], ["S", 0.6663, 0.505, 0.1139], ["Mo", 0.0005, 0.3385, 0.0587], ["S", 0.6666, 0.0042, 0.9979], ["S", 0.6687, 0.0055, 0.1179], ["Hf", 0.7506, 0.2512, 0.7925], ["Hf", 0.2886, 0.8405, 0.4385], ["Sr", 0.007, 0.304, 0.32], ["Sr", 0.417, 0.2039, 0.7515], ["O", 0.7566, 0.8106, 0.2363], ["Sr", 0.3081, 0.6309, 0.3485], ["O", 0.6617, 0.3468, 0.7567], ["O", 0.0989, 0.6626, 0.8781], ["Sr", 0.9956, 0.0193, 0.2241], ["Sr", 0.9743, 0.247, 0.6967], ["O", 0.4571, 0.4409, 0.7768], ["O", 0.7073, 0.7434, 0.7509], ["O", 0.963, 0.9316, 0.6913], ["O", 0.2764, 0.3085, 0.5162], ["Sr", 0.2292, 0.5025, 0.4721], ["Sr", 0.656, 0.9534, 0.2816], ["O", 0.1284, 0.2095, 0.3854], ["O", 0.8419, 0.2841, 0.6297], ["Sr", 0.7236, 0.2973, 0.2395], ["O", 0.6673, 0.4879, 0.2294], ["O", 0.9558, 0.3852, 0.7732], ["O", 0.4051, 0.4666, 0.4204], ["O", 0.3452, 0.1638, 0.3587], ["O", 0.2033, 0.7749, 0.3686], ["O", 0.3917, 0.7364, 0.4356], ["O", 0.4016, 0.115, 0.6663], ["O", 0.1763, 0.2296, 0.7408], ["O", 0.4722, 0.2499, 0.4779], ["O", 0.71, 0.7392, 0.6071], ["O", 0.7484, 0.8061, 0.4301], ["O", 0.2713, 0.4113, 0.2996], ["O", 0.145, 0.0185, 0.5654], ["Hf", 0.1546, 0.1656, 0.8127], ["O", 0.3048, 0.5899, 0.796], ["O", 0.1585, 0.2947, 0.6212], ["Sr", 0.7346, 0.8982, 0.6741], ["Sr", 0.8274, 0.5456, 0.8821], ["Sr", 0.3233, 0.4862, 0.7101], ["O", 0.9612, 0.0304, 0.8271], ["O", 0.4775, 0.6032, 0.5273], ["Sr", 0.3052, 0.9695, 0.307], ["O", 0.4672, 0.02, 0.4151], ["O", 0.7389, 0.2815, 0.4418], ["Sr", 0.0796, 0.4315, 0.8583], ["Hf", 0.7491, 0.1263, 0.5799], ["O", 0.5526, 0.0695, 0.8203], ["Sr", 0.1215, 0.5083, 0.6008], ["Sr", 0.3106, 0.8134, 0.8232], ["O", 0.6431, 0.2256, 0.5523], ["O", 0.7564, 0.0993, 0.7502], ["O", 0.8256, 0.0668, 0.3523], ["O", 0.9987, 0.0746, 0.4861], ["Hf", 0.4859, 0.442, 0.4909], ["Sr", 0.3514, 0.8683, 0.6678], ["Sr", 0.601, 0.2656, 0.3615], ["O", 0.2473, 0.3377, 0.8544], ["Sr", 0.8908, 0.6672, 0.2703], ["Sr", 0.7203, 0.9194, 0.8127], ["Hf", 0.6731, 0.5559, 0.7695], ["O", 0.6686, 0.0196, 0.5037], ["O", 0.114, 0.5086, 0.6899], ["O", 0.1756, 0.7761, 0.6065], ["O", 0.0689, 0.9179, 0.2808], ["O", 0.1658, 0.7676, 0.7447], ["Sr", 0.4016, 0.177, 0.5725], ["Sr", 0.7921, 0.4624, 0.5149], ["O", 0.8774, 0.4438, 0.306], ["Sr", 0.9584, 0.5724, 0.3889], ["O", 0.5613, 0.1111, 0.2877], ["O", 0.887, 0.0556, 0.5896], ["Sr", 0.664, 0.344, 0.6555], ["Sr", 0.2243, 0.1171, 0.4533], ["Hf", 0.6494, 0.6281, 0.3872], ["O", 0.5095, 0.7675, 0.8599], ["Hf", 0.5282, 0.5726, 0.6052], ["Sr", 0.9285, 0.7494, 0.634], ["O", 0.8766, 0.166, 0.2364], ["O", 0.875, 0.6074, 0.7932], ["O", 0.3686, 0.9719, 0.5137], ["O", 0.4044, 0.7549, 0.2625], ["O", 0.8307, 0.686, 0.3537], ["O", 0.8662, 0.559, 0.6878], ["O", 0.5261, 0.4697, 0.6695], ["O", 0.6725, 0.5274, 0.4518], ["Sr", 0.5108, 0.5749, 0.264], ["Hf", 0.5704, 0.1341, 0.4802], ["O", 0.5681, 0.7261, 0.3425], ["Sr", 0.4504, 0.807, 0.5463], ["O", 0.1911, 0.6915, 0.5042], ["O", 0.5435, 0.4513, 0.3375], ["Sr", 0.9594, 0.9435, 0.3736], ["Hf", 0.0095, 0.5686, 0.7348], ["Hf", 0.0762, 0.1913, 0.5515], ["O", 0.333, 0.5525, 0.9095], ["O", 0.594, 0.9765, 0.6186], ["Hf", 0.3251, 0.3313, 0.3581], ["O", 0.3974, 0.6443, 0.6286], ["O", 0.2362, 0.0441, 0.8092], ["Sr", 0.8176, 0.8487, 0.5182], ["O", 0.009, 0.323, 0.5284], ["O", 0.0845, 0.4524, 0.3978], ["O", 0.1182, 0.8675, 0.4568], ["O", 0.6366, 0.5816, 0.8447], ["Hf", 0.4192, 0.5381, 0.8389], ["Sr", 0.1715, 0.104, 0.6601], ["Sr", 0.6242, 0.9147, 0.4083], ["Sr", 0.9265, 0.2151, 0.4388], ["O", 0.93, 0.7043, 0.5424], ["Hf", 0.1355, 0.8324, 0.5366], ["Sr", 0.9983, 0.856, 0.772], ["O", 0.8114, 0.323, 0.8628], ["O", 0.575, 0.4382, 0.5622], ["H", 0.6643, 0.5002, 0.1928], ["H", 0.3571, 0.7505, 0.2309], ["H", 0.732, 0.7887, 0.2006], ["H", 0.8939, 0.1944, 0.2009], ["H", 0.3001, 0.4656, 0.9277], ["H", 0.5413, 0.096, 0.8545], ["H", 0.5031, 0.7577, 0.8968], ["H", 0.1327, 0.6901, 0.9127]]}, "structure_after_r2scan": {"lattice_angstrom": [[11.0, 0.0, 0.0], [-5.5, 9.526, 0.0], [0.0, 0.0, 26.006]], "sites_fractional": [["Mo", 0.1932, 0.7447, 0.0579], ["S", 0.8609, 0.4118, 0.9967], ["S", 0.8599, 0.4117, 0.1167], ["Mo", 0.3607, 0.078, 0.0573], ["S", 0.0278, 0.7452, 0.997], ["S", 0.0256, 0.7452, 0.1172], ["Mo", 0.1947, 0.245, 0.0574], ["S", 0.8609, 0.9128, 0.9958], ["S", 0.8595, 0.9128, 0.1152], ["Mo", 0.36, 0.5778, 0.0576], ["S", 0.0293, 0.2473, 0.9966], ["S", 0.0268, 0.2448, 0.1163], ["Mo", 0.5271, 0.9113, 0.0569], ["S", 0.1944, 0.5799, 0.998], ["S", 0.1936, 0.5783, 0.1179], ["Mo", 0.5269, 0.4101, 0.0571], ["S", 0.1946, 0.079, 0.9971], ["S", 0.193, 0.0774, 0.1172], ["Mo", 0.6931, 0.7462, 0.0556], ["S", 0.3613, 0.4112, 0.9983], ["S", 0.3614, 0.4113, 0.1177], ["Mo", 0.8602, 0.0794, 0.0559], ["S", 0.5239, 0.7433, 0.9967], ["S", 0.528, 0.7453, 0.1168], ["Mo", 0.6933, 0.2445, 0.0565], ["S", 0.3595, 0.9109, 0.9973], ["S", 0.3612, 0.9116, 0.1173], ["Mo", 0.861, 0.5787, 0.0567], ["S", 0.5263, 0.2438, 0.9967], ["S", 0.5277, 0.2443, 0.1171], ["Mo", 0.0268, 0.9118, 0.0564], ["S", 0.6933, 0.5773, 0.9963], ["S", 0.694, 0.5808, 0.1149], ["Mo", 0.0278, 0.4131, 0.0572], ["S", 0.6926, 0.0778, 0.9962], ["S", 0.6941, 0.0785, 0.1165], ["Hf", 0.7306, 0.2259, 0.7882], ["Hf", 0.2866, 0.823, 0.4361], ["Sr", 0.0068, 0.2773, 0.3206], ["Sr", 0.4005, 0.1702, 0.7548], ["O", 0.7617, 0.7822, 0.2349], ["Sr", 0.3124, 0.6101, 0.3493], ["O", 0.6456, 0.324, 0.7519], ["O", 0.0671, 0.6349, 0.8724], ["Sr", 0.997, 0.9914, 0.2269], ["Sr", 0.9627, 0.2158, 0.6992], ["O", 0.4322, 0.4114, 0.7784], ["O", 0.6832, 0.7292, 0.7526], ["O", 0.9436, 0.9159, 0.6925], ["O", 0.2688, 0.2846, 0.52], ["Sr", 0.2265, 0.4838, 0.4746], ["Sr", 0.6585, 0.9263, 0.2827], ["O", 0.1319, 0.1948, 0.3882], ["O", 0.8324, 0.2547, 0.6305], ["Sr", 0.7285, 0.269, 0.2381], ["O", 0.6733, 0.4598, 0.2265], ["O", 0.9338, 0.3642, 0.769], ["O", 0.4072, 0.448, 0.4246], ["O", 0.3421, 0.1428, 0.359], ["O", 0.2014, 0.7491, 0.3668], ["O", 0.3911, 0.7194, 0.4366], ["O", 0.3904, 0.0942, 0.6678], ["O", 0.1611, 0.1957, 0.7458], ["O", 0.4738, 0.237, 0.4807], ["O", 0.7149, 0.7248, 0.6053], ["O", 0.7522, 0.7919, 0.4308], ["O", 0.2767, 0.3895, 0.3017], ["O", 0.1323, 0.9823, 0.5691], ["Hf", 0.143, 0.1411, 0.8184], ["O", 0.2842, 0.5641, 0.7962], ["O", 0.1492, 0.2719, 0.625], ["Sr", 0.707, 0.8697, 0.6754], ["Sr", 0.7998, 0.52, 0.8688], ["Sr", 0.309, 0.4631, 0.7105], ["O", 0.9474, 0.0138, 0.8313], ["O", 0.4618, 0.578, 0.5368], ["Sr", 0.3054, 0.9489, 0.308], ["O", 0.4698, 0.0041, 0.4128], ["O", 0.7379, 0.2681, 0.4424], ["Sr", 0.059, 0.4081, 0.8513], ["Hf", 0.7373, 0.1, 0.5794], ["O", 0.5197, 0.0518, 0.8123], ["Sr", 0.0603, 0.4762, 0.6047], ["Sr", 0.2868, 0.7932, 0.8192], ["O", 0.6356, 0.2024, 0.5526], ["O", 0.74, 0.0719, 0.7504], ["O", 0.8282, 0.0442, 0.3522], ["O", 0.9986, 0.0591, 0.4882], ["Hf", 0.4773, 0.4216, 0.4986], ["Sr", 0.3459, 0.8395, 0.6689], ["Sr", 0.6075, 0.2439, 0.3595], ["O", 0.2325, 0.3172, 0.8592], ["Sr", 0.8853, 0.6348, 0.2777], ["Sr", 0.7027, 0.8971, 0.8158], ["Hf", 0.6404, 0.5341, 0.7595], ["O", 0.6648, 0.0022, 0.5028], ["O", 0.1137, 0.4897, 0.6914], ["O", 0.1998, 0.7526, 0.597], ["O", 0.0645, 0.8881, 0.2835], ["O", 0.1445, 0.7499, 0.74], ["Sr", 0.3904, 0.1415, 0.5738], ["Sr", 0.7799, 0.4392, 0.5183], ["O", 0.8671, 0.4078, 0.3086], ["Sr", 0.9634, 0.5504, 0.3965], ["O", 0.5614, 0.0837, 0.2852], ["O", 0.8785, 0.0342, 0.5882], ["Sr", 0.6556, 0.3206, 0.6538], ["Sr", 0.2241, 0.1019, 0.4562], ["Hf", 0.648, 0.6064, 0.3936], ["O", 0.4846, 0.7492, 0.8605], ["Hf", 0.5347, 0.5632, 0.6113], ["Sr", 0.932, 0.7464, 0.6324], ["O", 0.8811, 0.1417, 0.2348], ["O", 0.8472, 0.5855, 0.7782], ["O", 0.3615, 0.9509, 0.5094], ["O", 0.414, 0.7217, 0.2608], ["O", 0.83, 0.654, 0.3616], ["O", 0.8895, 0.5318, 0.6667], ["O", 0.5639, 0.4869, 0.682], ["O", 0.6681, 0.524, 0.463], ["Sr", 0.5174, 0.55, 0.2676], ["Hf", 0.5665, 0.1159, 0.4792], ["O", 0.571, 0.7028, 0.3447], ["Sr", 0.4343, 0.7838, 0.5489], ["O", 0.1685, 0.6641, 0.4935], ["O", 0.5477, 0.4306, 0.3414], ["Sr", 0.9631, 0.9162, 0.3776], ["Hf", 0.9953, 0.5482, 0.7285], ["Hf", 0.0688, 0.1766, 0.554], ["O", 0.3078, 0.5326, 0.9105], ["O", 0.5788, 0.9558, 0.6174], ["Hf", 0.3308, 0.3144, 0.3612], ["O", 0.4327, 0.6524, 0.6438], ["O", 0.2185, 0.014, 0.8161], ["Sr", 0.8192, 0.8305, 0.5187], ["O", 0.0046, 0.3075, 0.5291], ["O", 0.087, 0.4255, 0.397], ["O", 0.1137, 0.853, 0.4535], ["O", 0.6158, 0.5664, 0.8427], ["Hf", 0.4032, 0.5184, 0.8398], ["Sr", 0.1603, 0.0811, 0.6623], ["Sr", 0.6231, 0.8944, 0.409], ["Sr", 0.9198, 0.1906, 0.4406], ["O", 0.9285, 0.6783, 0.544], ["Hf", 0.13, 0.8073, 0.5331], ["Sr", 0.9756, 0.8371, 0.7718], ["O", 0.788, 0.2956, 0.8592], ["O", 0.5588, 0.4091, 0.5714], ["H", 0.6759, 0.4895, 0.1915], ["H", 0.3628, 0.7178, 0.2302], ["H", 0.7297, 0.7576, 0.1998], ["H", 0.9121, 0.1784, 0.2006], ["H", 0.2622, 0.4349, 0.9203], ["H", 0.4996, 0.0792, 0.8451], ["H", 0.4691, 0.7393, 0.8971], ["H", 0.1003, 0.6671, 0.9068]]}, "definitions": "The barrier for holes is the channel's valence edge less the insulator's, and that for electrons is the insulator's conduction edge less the channel's. By our own rule, the glass's valence edge passes over one filled level for every 20 anions, which in oxides usually puts it 0.2 to 0.7 eV under the highest, and with nitrogen can put it further. Its conduction edge passes over up to as many empty levels that are spread over fewer than ten atoms.", "notes_on_the_results": {"why_null": "Most of this design's stacks have no gap, so charge can cross their interfaces and pin the line-up. The mean barriers are left null, as are those of each stack with no gap."}, "run_times": ["r²SCAN and HSE06 on the channel in our DFT code, 2 runs (3 to 12 atoms): 8 to 30 s each on 16 vCPUs (AMD EPYC, Intel Xeon).", "melt, quench and vibrations of the glass with PET-MAD, 6 runs (99 atoms): 1,727 to 2,499 s each on 4 vCPUs (AMD EPYC).", "r²SCAN relaxation of the glass in our DFT code, 6 runs (99 atoms): 224 to 1,028 s each on 16 vCPUs (AMD EPYC, Intel Xeon).", "levels of the glass in our DFT code, once with HSE06 and twice with dielectric-dependent PBE0, 6 runs (99 atoms): 492 to 1,170 s each on 16 vCPUs (AMD EPYC, Intel Xeon).", "melt and quench of the film with PET-MAD, 16 runs (120 atoms): 1,386 to 1,909 s each on 4 vCPUs (AMD EPYC).", "relaxation of the sheet on the film with PET-MAD and D3, 16 runs (156 atoms): 379 to 689 s each on 4 vCPUs (AMD EPYC).", "r²SCAN+rVV10 relaxation of the stack in our DFT code, 16 runs (156 atoms): 99 to 565 s each on 16 vCPUs (AMD EPYC, Intel Xeon)."]}